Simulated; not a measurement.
{"formula": "WP", "space_group": "Pnma", "property": "orbital make-up of the electronic states", "method": {"name": "r²SCAN, with Löwdin's projections of the states", "program": "our DFT code", "known_error": "In our tests on 61 crystals, our DFT code and VASP agreed within 0.05 eV on a centre and 1 point on a share nine times in ten, but another choice of orbitals often changes a share by 10 to 60% of itself, and typically moves a centre by 0.1 eV, or by 0.3 for an early metal's d and 0.7 for a metal's p."}, "notes": ["Our DFT code projects the states on free atoms' orbitals, made orthogonal by Löwdin's method, and our own script averages over energy, so counts and shares are approximate.", "A shell's centre is the mean energy of the middle 80% of its filled states, over all its element's atoms, and its marks are the means around their 10% and 90% points. Its count includes its share of the bonds, so a formally empty shell has one too.", "Energies are from the Fermi level, and states are counted down to −17 eV. A shell may have gaps between its marks, so its centre is a mean and needn't be a level. Weight in a distant band can pull a mark far out, and the centre too.", "Densities of states are of both spins, and are converged to about 5%, except beside narrow peaks and in dips. Those at the Fermi level are averaged over about 0.1 eV, so beside a steep edge they take in its tail.", "The rest of the states lies in shells that aren't named, such as most elements' outer s, or in no orbital, as between the atoms. Most metals' empty p shells aren't projected on, so their neighbours' counts and shares take in part of that weight.", "These states are calculated without spin–orbit coupling, which would split W 5d.", "The remaining notes are on the crystal's structure and ground state.", "A real form can lie above another if it is made at high pressure or temperature. DFT can also misrank two forms, as r²SCAN puts rutile above anatase, and hcp Co above bcc."], "structure": {"cell": {"a": 5.738, "b": 3.265, "c": 6.208}, "sites": [["W", "4c", 0.0137, 0.25, 0.1875], ["P", "4c", 0.1851, 0.25, 0.5673]], "relaxed_in": "r²SCAN", "starting_structure": "a calculated one from the Materials Project"}, "values": {"filled_shells": {"W 5d": {"electrons_per_atom": 5.2, "centre_eV": -3.67, "lower_mark_eV": -8.4, "upper_mark_eV": -0.8}, "P 3p": {"electrons_per_atom": 3.5, "centre_eV": -5.29, "lower_mark_eV": -8.1, "upper_mark_eV": -2.6}}, "states_at_the_fermi_level_per_eV_per_atom": 0.37, "mean_states_per_eV_per_atom_in_ranges_from_the_fermi_level": {"−1.5 to 0 eV": 0.38, "−0.3 to 0 eV": 0.35, "0 to 0.3 eV": 0.4, "0 to 1.5 eV": 0.52}, "shares_at_the_fermi_level_percent": {"W 5d": 79, "P 3p": 10, "the rest": 10}, "states_at_the_fermi_level_per_eV_per_atom_of_its_element": {"W 5d": 0.59, "P 3p": 0.075}}, "ground_state": {"method": "r²SCAN", "program": "our DFT code", "energy_above_hull_meV_per_atom": 34, "magnetic_order": "none"}, "notes_on_the_results": {"notes": ["Within 1.5 eV of the Fermi level the density of states, per eV and atom and averaged over about 0.1 eV, is highest (0.76) at +0.55 eV. Within 1.5 eV of the Fermi level it is lowest (0.28) at −1.25 eV.", "The remaining notes are on the crystal's structure and ground state.", "The crystal lies 34 meV per atom above another structure of this formula, one built by analogy with a form of MoP, in space group P-6m2."]}, "run_times": {"this_property": ["Our DFT code, r²SCAN single point with density of states (8 atoms, 396 k-points, 2,640-point k-mesh for the density of states): 13 s on 16 vCPUs (AMD EPYC)."]}}